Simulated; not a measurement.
{"formula": "MnTaVO6", "space_group": "P-31c", "property": "dielectric response", "method": {"name": "r²SCAN+U (U = 1.7 eV on Mn and 1 eV on V) finite displacements for the vibrations and the Born charges, by forces and Berry phases, and HSE06 perturbation theory for the electronic permittivity, at 0 K, in its magnetic order", "program": "dft", "known_error": "In our tests of this method on magnetic insulators in which HSE06 gave a value, most of them with a U, the electronic permittivity was typically 5% from the measured one (12 crystals, whose mean errors reached 10%), and the static one typically 7% (15, many measured at room temperature, whose mean errors reached 21%)."}, "notes": ["Perturbation theory here doesn't take r²SCAN with spin, so the electronic permittivity is HSE06's, on the same structure.", "The indices and the reflectance, at normal incidence, hold well below the gap and above the vibrations, and the polarisability is by Clausius and Mossotti's relation. A single permittivity is a mean over directions, and the single index and the reflectance follow from the mean electronic permittivity. The principal indices are listed lowest first, and the birefringence is their spread.", "Tensors have x along a and y in the plane of a and b, and a Born tensor is that of the atom at its site's listed position, with a row for each direction of the field.", "The listed frequencies are harmonic, at Γ and transverse, with each degenerate set given once, and a negative one is imaginary. Stability away from Γ wasn't calculated.", "The values leave out spin–orbit coupling.", "The remaining notes are on the crystal's structure and ground state.", "In our tests on oxides of divalent Mn or Ni, the gap in r²SCAN with a U was mostly too narrow, by up to 1.8 eV.", "r²SCAN+U can choose the wrong magnetic order, or give one to a crystal that really has none."], "caution": "Some of these results are doubtful; see the notes after them.", "structure": {"cell": {"a": 5.039, "c": 9.114}, "sites": [["Mn", "2b", 0, 0, 0], ["Ta", "2c", "1/3", "2/3", 0.25], ["V", "2d", "2/3", "1/3", 0.25], ["O", "12i", 0.0147, 0.3644, 0.6356]], "relaxed_in": "r²SCAN+U (U = 1.7 eV on Mn and 1 eV on V)", "starting_structure": "a calculated one from the Alexandria database"}, "values": {"static_permittivity": null, "electronic_permittivity": 6.36, "ionic_permittivity": null, "refractive_index": 2.52, "principal_refractive_indices": [2.285, 2.633, 2.633], "birefringence": 0.349, "reflectance_below_the_gap": 0.187, "electronic_polarisability_Å3_per_formula_unit": 15.3, "static_permittivity_tensor": null, "electronic_permittivity_tensor": [[6.93, 0, 0], [0, 6.93, 0], [0, 0, 5.22]], "born_charges_e": [{"site": "Mn", "mean": 2.79, "tensor": [[2.65, -0.22, 0], [0.22, 2.65, 0], [0, 0, 3.08]]}, {"site": "Ta", "mean": 6.45, "tensor": [[8.24, 0, 0], [0, 8.24, 0], [0, 0, 2.88]]}, {"site": "V", "mean": 7.43, "tensor": [[8.57, 0, 0], [0, 8.57, 0], [0, 0, 5.15]]}, {"site": "O", "mean": -2.78, "tensor": [[-3.75, -1.16, 0.23], [-1.22, -2.74, -0.84], [0.03, -0.83, -1.85]]}], "infrared_active_frequencies_cm-1": [-139, 137, 161, 178, 187, 222, 286, 352, 425, 435, 475, 549, 568, 633], "permittivity_that_each_adds": null, "other_optical_frequencies_cm-1": [-127, 75, 127, 159, 216, 258, 303, 355, 356, 377, 443, 448, 459, 546, 616, 658, 659, 659, 744, 747], "highest_polar_longitudinal_frequency_cm-1": 738}, "ground_state": {"method": "r²SCAN+U", "program": "dft", "energy_above_hull_meV_per_atom": 89, "magnetic_order": "antiferromagnetic"}, "notes_on_the_results": {"notes": ["The static permittivity is too unsure to count as a result. A vibration at Γ is imaginary, at 139i cm⁻¹, so in r²SCAN+U the crystal would distort, unless zero-point motion or heat holds it. The ions' response holds only at a minimum. Moving the atoms along the vibration at 139i cm⁻¹ would lower the space group to P31c. From the electrons and the real vibrations alone, the static permittivity would be 130 in the plane of a and b and 14.5 along c, with a mean of 91.2. That leaves out a polar vibration that came out imaginary or at zero, so a real crystal's value may be far higher for a field along that vibration's dipole.", "The lowest optical vibration's kinetic energy is 54% V and 39% Ta, and the highest one's 100% O.", "Where the gap without exact exchange is narrow or closed, as it is here, HSE06's electronic permittivity can be far off.", "The structure's symmetry forbids piezoelectricity.", "For comparison, the crystal was relaxed again and calculated wholly in PBEsol, with a U of 3.9 eV on Mn and 2.4 eV on V. Its volume there is 0.1% larger. Its gap on the k-mesh is then 1.45 eV. That gives a mean electronic permittivity of 7.63 and no firm static one, with the lowest vibration at 126i cm⁻¹. That relaxation, and any run in PBEsol with phonons or Berry phases, count in this record's times, but not in its values.", "The remaining notes are on the crystal's structure and ground state.", "In rougher runs, whose k-points may differ, another magnetic order lies only 1.7 meV per Mn above the one that is given, and has a gap in r²SCAN+U that is about 0.3 eV narrower."]}, "run_times": {"this_property": ["r²SCAN+U finite-difference Γ-point phonons with their ground state (18 atoms, 144 k-points, spin-polarised): 2.8 min on 16 vCPUs (AMD EPYC).", "r²SCAN+U single point with Berry-phase polarisation, 10 runs (18 atoms, 256 k-points, spin-polarised): 8 to 42 s each on 16 vCPUs (AMD EPYC), summing to 4.7 min.", "HSE06 single point (18 atoms, 48 k-points, spin-polarised): 19 s on 16 vCPUs (AMD EPYC).", "HSE06 DFPT permittivity and Born charges with their ground state (18 atoms, 48 k-points, further k-points of its own for the field's response, spin-polarised): 2.4 min on 32 vCPUs (AMD EPYC).", "PBEsol+U single point (18 atoms, 48 k-points, spin-polarised): 7 s on 4 vCPUs (AMD EPYC).", "PBEsol+U single point (18 atoms, 256 k-points, spin-polarised): 8 s on 16 vCPUs (AMD EPYC).", "PBEsol+U relaxation (18 atoms, 48 k-points, spin-polarised, 5 steps): 5 s on 16 vCPUs (AMD EPYC).", "PBEsol+U single point with band energies, 2 runs (18 atoms, 256 k-points, spin-polarised): 9 s (bands at 72 k-points) and 10 s (bands at 44 k-points) on 16 vCPUs (AMD EPYC).", "PBEsol+U DFPT Γ-point phonons, permittivity and Born charges with their ground state (18 atoms, 144 k-points, further k-points of its own for the field's response, spin-polarised): 66 s on 16 vCPUs (AMD EPYC).", "Together these used 3.8 vCPU-hours."]}}